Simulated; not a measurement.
{"formula": "Nb5S2", "space_group": "C2/c", "property": "relaxed structure and formation energy", "method": {"name": "r²SCAN", "program": "dft", "known_error": "On compounds other than oxides and halides in our tests, it missed measured formation enthalpies by 0.06 eV per atom and volumes by 1.6% on average. Its competing phases and elements may have used any of our builds. Put on one zero, their energies agreed within 0.13 meV per atom in nine of ten, but about one magnetic run in fifty ended in another state."}, "notes": ["A learned potential took the relaxation's first steps, and DFT finished it. No distortion of lower symmetry was looked for, except any that an order of spins or orbitals brings, so the crystal may be unstable against one.", "The hull is built from a list of measured and predicted phases of these elements, in the same method. Most of those were relaxed by a learned potential and then loosely by DFT, which in a few left the potential's cell as it was.", "In our tests the cohesive energies of 22 transition metals missed by 0.4 eV per atom on average, and a compound carries its elements' errors in proportion.", "The states at the Fermi level are averaged over about 0.1 eV.", "A label such as Nb1 counts that element's sites, in the structure's order.", "The formation energy is relative to bcc Nb and orthorhombic S₈.", "Our list of phases has no other structure of this formula, so none was compared."], "structure": {"cell": {"a": 13.886, "b": 5.568, "c": 5.972, "beta": 95.3}, "sites": [["Nb", "4e", 0, 0.0932, 0.25], ["Nb", "8f", 0.0924, 0.4243, 0.918], ["Nb", "8f", 0.2247, 0.1316, 0.2769], ["S", "8f", 0.1132, 0.173, 0.5855]], "relaxed_in": "r²SCAN", "before_relaxation": {"source": "a calculated one from the Alexandria database", "space_group": "C2/c", "cell": {"a": 13.984, "b": 5.576, "c": 6.011, "beta": 95.5}, "sites": [["Nb", "4e", 0, 0.0928, 0.25], ["Nb", "8f", 0.093, 0.4225, 0.9174], ["Nb", "8f", 0.224, 0.1313, 0.2772], ["S", "8f", 0.1135, 0.1734, 0.5843]]}}, "values": {"formation_energy_eV_per_atom": -0.586, "energy_above_hull_meV_per_atom": 111, "cohesive_energy_eV_per_atom": 6.02, "band_gap_eV": 0.0, "states_at_fermi_level_per_eV_per_atom": 0.68, "unenhanced_sommerfeld_coefficient_mJ_per_K2_per_mol_of_atoms": 1.59, "density_g_per_cm3": 7.64, "volume_Å3_per_atom": 16.42, "magnetic_order": "none", "dimensions_of_bonding": 3, "is_polar": false, "nearest_neighbours_Å": {"Nb–S": 2.43}, "neighbours": {"Nb1": "4 S (2 at 2.43 and 2 at 2.47 Å) and 10 Nb at 3.07 to 3.27 Å", "Nb2": "3 S (1 at 2.46, 1 at 2.47 and 1 at 3.18 Å, the nearest two 146° apart) and 11 Nb at 2.91 to 3.27 Å [1 more S at 3.48 Å]", "Nb3": "3 S (1 at 2.50, 1 at 2.52 and 1 at 2.57 Å) and 10 Nb at 2.90 to 3.33 Å", "S": "8 Nb (7 at 2.43 to 2.57 and 1 at 3.18 Å)"}, "lowest_mixture_of_other_formulas": [{"formula": "Nb14S5", "space_group": "Pnma", "share_of_atoms": 0.927, "formation_energy_eV_per_atom": -0.649, "structure_is_from": "the Materials Project"}, {"formula": "Nb3S4", "space_group": "P6_3/m", "share_of_atoms": 0.073, "formation_energy_eV_per_atom": -1.303, "structure_is_from": "the Materials Project"}], "energy_above_that_mixture_meV_per_atom": 111}, "notes_on_the_results": {"notes": ["Through its 4 S, Nb1 shares edges with 6 Nb, and corners with 16 Nb (Nb–S–Nb 65 to 144°). Through its 3 S, Nb2 shares edges with 3 Nb, and corners with 15 Nb (Nb–S–Nb 65 to 148°). Through its 3 S, Nb3 shares edges with 2 Nb, and corners with 17 Nb (Nb–S–Nb 70 to 148°).", "No lower state came from starting with parallel or opposed spins."]}, "run_times": {"relaxation_and_ground_state": ["The learned potential PET-MAD, first guess at the structure, which DFT may not use (14 atoms): 15 s on 4 vCPUs (AMD EPYC).", "r²SCAN single point, 2 runs (14 atoms): 13 s (162 k-points, light settings) and 16 s (48 k-points, spin-polarised) on 4 vCPUs (AMD EPYC).", "r²SCAN single point, 9 runs (14 atoms): from 10 s to 17 s (both of those: 162 k-points, spin-polarised, light settings) on 16 vCPUs (AMD EPYC), summing to 1.9 min.", "r²SCAN relaxation (14 atoms, 192 k-points, 8 steps): 21 s on 16 vCPUs (AMD EPYC).", "r²SCAN single point with band energies (14 atoms, 192 k-points, bands at 282 k-points): 25 s on 16 vCPUs (AMD EPYC).", "Together these used 46 vCPU-minutes."]}}